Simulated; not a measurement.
{"material": "amorphous Ti₀.₆B₀.₄O₁.₈ on GaN", "family": "amorphous insulators on GaN and silicon carbide", "design": {"channel": "GaN", "host": "Ti", "guest": "B", "share": 0.4, "nitrogen": 0}, "what": "one periodic stack of amorphous Ti₀.₆B₀.₄O₁.₈ and GaN(0001), with two interfaces", "formula": "Ga120Ti24B16H18N120O81", "method": "Quenched from the melt with the learned potential PET-MAD, and partly relaxed in r²SCAN with the channel's inner planes held. The barriers use this stack's line-up, HSE06 edges for the channel, and dielectric-dependent PBE0 edges for the vibrating glass. The channel is two mirrored halves, whose backs are capped with hydrogen and face each other across a gap.", "check_against_measurements": {"summary": "Barriers for holes were compared with 18 photoemission values from three groups, mostly of simple oxides on GaN. A change of insulator within one group's values was 0.63 eV off, against 1.03 eV for predicting no change, but among the metal oxides alone it was hardly better than predicting no change. Barriers for electrons failed the same check (1.6 eV off, no better than no change), and oxynitrides, the interface's own dipole and the other properties are unchecked.", "properties": {"barrier for holes": {"bar": "missed, with an error in a change of 0.63 eV, where 0.5 was allowed and predicting no change gives 1.03", "least_change_taken_as_resolved": "0.65 eV"}}, "failed": {"barrier for electrons": "an error in a change of 1.63 eV, against a bar of 0.50 and 1.60 for predicting no change"}}, "known_limit": "Against 12 measured cases on GaN and SiC, ten of this method's conduction edges were within about 0.8 eV, as often high as low. MgO's was about 3 eV too low, and that of an oxide of Al and Ti 1.5 eV too high. So a change in the barrier for electrons between insulators was no better than predicting none.", "caveats": ["By our own rule, a cell is partly crystallised if its cations' strongest Bragg peak is over half a perfect crystal's. Glassy ones have 0.15 to 0.4 of it, and some lie between.", "The hybrid's gaps of these glasses can miss those of real films by about 2 eV either way. Silica's is 9.9 eV against a measured 8.9 (Afanas'ev and Stesmans, 2000), and MgO's barriers on GaN are 2.3 eV for holes and 0.1 for electrons, against a measured 1.2 and 2.8 (Supardan and colleagues, 2019)."], "against_photoemission": "This very pair wasn't compared. In the check's TiO₂ on GaN, the insulator's conduction edge over the channel's valence edge is 0.53 eV above one group's measured value, and the barrier for holes is 0.34 eV above one group's measured value. This design may miss by another amount.", "quench_ps": 13.8, "partly_crystallised": false, "strongest_bragg_peak_of_the_cations": 0.253, "barriers_ev": {"electrons": 1.295, "holes": 1.189}, "r2scan_gap_at_one_k_point_ev": 2.251, "largest_force_left_ev_angstrom": 0.085, "structure_from_learned_potential": {"lattice_angstrom": [[9.567, 5.524, 0.0], [-9.567, 5.524, 0.0], [0.0, 0.0, 46.046]], "sites_fractional": [["Ga", 0.995, 0.499, 0.6072], ["Ga", 0.1648, 0.8338, 0.6106], ["Ga", 0.9991, 0.0052, 0.6096], ["Ga", 0.1628, 0.3343, 0.6094], ["Ga", 0.3242, 0.6667, 0.6063], ["Ga", 0.3336, 0.1678, 0.61], ["Ga", 0.4955, 0.5, 0.6093], ["Ga", 0.6658, 0.8348, 0.609], ["Ga", 0.4955, 0.9953, 0.6115], ["Ga", 0.6643, 0.3337, 0.6079], ["Ga", 0.8253, 0.6644, 0.6121], ["Ga", 0.8303, 0.1665, 0.6078], ["N", 0.1583, 0.6678, 0.594], ["N", 0.3323, 0.0006, 0.5963], ["N", 0.1683, 0.1695, 0.5958], ["N", 0.3301, 0.5001, 0.5953], ["N", 0.4965, 0.8314, 0.5951], ["N", 0.4974, 0.3353, 0.5951], ["N", 0.6621, 0.6658, 0.5961], ["N", 0.8323, 0.0007, 0.5947], ["N", 0.6605, 0.163, 0.5959], ["N", 0.8286, 0.5034, 0.5948], ["N", 0.9953, 0.8335, 0.5982], ["N", 0.9978, 0.3328, 0.5942], ["Ga", 0.1652, 0.6671, 0.5522], ["Ga", 0.3336, 0.0001, 0.5537], ["Ga", 0.1673, 0.1672, 0.5533], ["Ga", 0.3331, 0.4995, 0.5528], ["Ga", 0.5002, 0.8338, 0.5529], ["Ga", 0.4994, 0.3336, 0.5529], ["Ga", 0.6664, 0.6664, 0.5534], ["Ga", 0.8335, 0.0, 0.5527], ["Ga", 0.6653, 0.1656, 0.5532], ["Ga", 0.8325, 0.5011, 0.5528], ["Ga", 0.9992, 0.8329, 0.5542], ["Ga", 0.0001, 0.3332, 0.5524], ["N", 0.0, 0.5, 0.539], ["N", 0.1667, 0.8333, 0.539], ["N", 0.0, 0.0, 0.539], ["N", 0.1667, 0.3333, 0.539], ["N", 0.3333, 0.6667, 0.539], ["N", 0.3333, 0.1667, 0.539], ["N", 0.5, 0.5, 0.539], ["N", 0.6667, 0.8333, 0.539], ["N", 0.5, 0.0, 0.539], ["N", 0.6667, 0.3333, 0.539], ["N", 0.8333, 0.6667, 0.539], ["N", 0.8333, 0.1667, 0.539], ["Ga", 0.0, 0.5, 0.4965], ["Ga", 0.1667, 0.8333, 0.4965], ["Ga", 0.0, 0.0, 0.4965], ["Ga", 0.1667, 0.3333, 0.4965], ["Ga", 0.3333, 0.6667, 0.4965], ["Ga", 0.3333, 0.1667, 0.4965], ["Ga", 0.5, 0.5, 0.4965], ["Ga", 0.6667, 0.8333, 0.4965], ["Ga", 0.5, 0.0, 0.4965], ["Ga", 0.6667, 0.3333, 0.4965], ["Ga", 0.8333, 0.6667, 0.4965], ["Ga", 0.8333, 0.1667, 0.4965], ["N", 0.1667, 0.6667, 0.4826], ["N", 0.3333, 1.0, 0.4826], ["N", 0.1667, 0.1667, 0.4826], ["N", 0.3333, 0.5, 0.4826], ["N", 0.5, 0.8333, 0.4826], ["N", 0.5, 0.3333, 0.4826], ["N", 0.6667, 0.6667, 0.4826], ["N", 0.8333, 1.0, 0.4826], ["N", 0.6667, 0.1667, 0.4826], ["N", 0.8333, 0.5, 0.4826], ["N", 0.0, 0.8333, 0.4826], ["N", 1.0, 0.3333, 0.4826], ["Ga", 0.1667, 0.6667, 0.4401], ["Ga", 0.3333, 1.0, 0.4401], ["Ga", 0.1667, 0.1667, 0.4401], ["Ga", 0.3333, 0.5, 0.4401], ["Ga", 0.5, 0.8333, 0.4401], ["Ga", 0.5, 0.3333, 0.4401], ["Ga", 0.6667, 0.6667, 0.4401], ["Ga", 0.8333, 1.0, 0.4401], ["Ga", 0.6667, 0.1667, 0.4401], ["Ga", 0.8333, 0.5, 0.4401], ["Ga", 0.0, 0.8333, 0.4401], ["Ga", 1.0, 0.3333, 0.4401], ["N", 0.0, 0.5, 0.4262], ["N", 0.1667, 0.8333, 0.4262], ["N", 0.0, 0.0, 0.4262], ["N", 0.1667, 0.3333, 0.4262], ["N", 0.3333, 0.6667, 0.4262], ["N", 0.3333, 0.1667, 0.4262], ["N", 0.5, 0.5, 0.4262], ["N", 0.6667, 0.8333, 0.4262], ["N", 0.5, 0.0, 0.4262], ["N", 0.6667, 0.3333, 0.4262], ["N", 0.8333, 0.6667, 0.4262], ["N", 0.8333, 0.1667, 0.4262], ["Ga", 0.0, 0.5, 0.3837], ["Ga", 0.1667, 0.8333, 0.3837], ["Ga", 0.0, 0.0, 0.3837], ["Ga", 0.1667, 0.3333, 0.3837], ["Ga", 0.3333, 0.6667, 0.3837], ["Ga", 0.3333, 0.1667, 0.3837], ["Ga", 0.5, 0.5, 0.3837], ["Ga", 0.6667, 0.8333, 0.3837], ["Ga", 0.5, 0.0, 0.3837], ["Ga", 0.6667, 0.3333, 0.3837], ["Ga", 0.8333, 0.6667, 0.3837], ["Ga", 0.8333, 0.1667, 0.3837], ["N", 0.1667, 0.6667, 0.3698], ["N", 0.3333, 1.0, 0.3698], ["N", 0.1667, 0.1667, 0.3698], ["N", 0.3333, 0.5, 0.3698], ["N", 0.5, 0.8333, 0.3698], ["N", 0.5, 0.3333, 0.3698], ["N", 0.6667, 0.6667, 0.3698], ["N", 0.8333, 1.0, 0.3698], ["N", 0.6667, 0.1667, 0.3698], ["N", 0.8333, 0.5, 0.3698], ["N", 0.0, 0.8333, 0.3698], ["N", 1.0, 0.3333, 0.3698], ["H", 0.3333, 1.0, 0.3477], ["H", 0.1667, 0.1667, 0.3477], ["H", 0.3333, 0.5, 0.3477], ["H", 0.5, 0.8333, 0.3477], ["H", 0.6667, 0.6667, 0.3477], ["H", 0.6667, 0.1667, 0.3477], ["H", 0.8333, 0.5, 0.3477], ["H", 0.0, 0.8333, 0.3477], ["H", 1.0, 0.3333, 0.3477], ["Ga", 0.9962, 0.5006, 0.0007], ["Ga", 0.1634, 0.8315, 0.9994], ["Ga", 0.998, 0.9979, 0.0039], ["Ga", 0.1617, 0.3319, 0.0007], ["Ga", 0.3248, 0.6603, 0.9979], ["Ga", 0.3308, 0.1718, 0.9995], ["Ga", 0.5039, 0.4994, 0.0019], ["Ga", 0.6678, 0.8319, 0.0007], ["Ga", 0.4996, 0.0008, 0.9983], ["Ga", 0.6632, 0.3233, 0.9997], ["Ga", 0.8319, 0.6596, 0.0028], ["Ga", 0.8326, 0.1635, 0.0008], ["N", 0.1639, 0.6672, 0.0141], ["N", 0.3311, 0.0018, 0.012], ["N", 0.1641, 0.1672, 0.0148], ["N", 0.3338, 0.4984, 0.0132], ["N", 0.4957, 0.8293, 0.0113], ["N", 0.5011, 0.3309, 0.0143], ["N", 0.6679, 0.6667, 0.015], ["N", 0.8307, 0.997, 0.0154], ["N", 0.6654, 0.1604, 0.0146], ["N", 0.8264, 0.4911, 0.015], ["N", 0.9972, 0.8289, 0.0149], ["N", 0.995, 0.3334, 0.0145], ["Ga", 0.1665, 0.6668, 0.0562], ["Ga", 0.3334, 0.0005, 0.0554], ["Ga", 0.1673, 0.1676, 0.0569], ["Ga", 0.3333, 0.5003, 0.056], ["Ga", 0.499, 0.8328, 0.0552], ["Ga", 0.5007, 0.3328, 0.0565], ["Ga", 0.667, 0.667, 0.0571], ["Ga", 0.8326, 0.9998, 0.0572], ["Ga", 0.6666, 0.1659, 0.0564], ["Ga", 0.8323, 0.4979, 0.0568], ["Ga", 0.0002, 0.8324, 0.0571], ["Ga", 0.999, 0.3333, 0.0566], ["N", 0.0, 0.5, 0.0703], ["N", 0.1667, 0.8333, 0.0703], ["N", 0.0, 0.0, 0.0703], ["N", 0.1667, 0.3333, 0.0703], ["N", 0.3333, 0.6667, 0.0703], ["N", 0.3333, 0.1667, 0.0703], ["N", 0.5, 0.5, 0.0703], ["N", 0.6667, 0.8333, 0.0703], ["N", 0.5, 0.0, 0.0703], ["N", 0.6667, 0.3333, 0.0703], ["N", 0.8333, 0.6667, 0.0703], ["N", 0.8333, 0.1667, 0.0703], ["Ga", 0.0, 0.5, 0.1128], ["Ga", 0.1667, 0.8333, 0.1128], ["Ga", 0.0, 0.0, 0.1128], ["Ga", 0.1667, 0.3333, 0.1128], ["Ga", 0.3333, 0.6667, 0.1128], ["Ga", 0.3333, 0.1667, 0.1128], ["Ga", 0.5, 0.5, 0.1128], ["Ga", 0.6667, 0.8333, 0.1128], ["Ga", 0.5, 0.0, 0.1128], ["Ga", 0.6667, 0.3333, 0.1128], ["Ga", 0.8333, 0.6667, 0.1128], ["Ga", 0.8333, 0.1667, 0.1128], ["N", 0.1667, 0.6667, 0.1267], ["N", 0.3333, 1.0, 0.1267], ["N", 0.1667, 0.1667, 0.1267], ["N", 0.3333, 0.5, 0.1267], ["N", 0.5, 0.8333, 0.1267], ["N", 0.5, 0.3333, 0.1267], ["N", 0.6667, 0.6667, 0.1267], ["N", 0.8333, 1.0, 0.1267], ["N", 0.6667, 0.1667, 0.1267], ["N", 0.8333, 0.5, 0.1267], ["N", 0.0, 0.8333, 0.1267], ["N", 1.0, 0.3333, 0.1267], ["Ga", 0.1667, 0.6667, 0.1692], ["Ga", 0.3333, 1.0, 0.1692], ["Ga", 0.1667, 0.1667, 0.1692], ["Ga", 0.3333, 0.5, 0.1692], ["Ga", 0.5, 0.8333, 0.1692], ["Ga", 0.5, 0.3333, 0.1692], ["Ga", 0.6667, 0.6667, 0.1692], ["Ga", 0.8333, 1.0, 0.1692], ["Ga", 0.6667, 0.1667, 0.1692], ["Ga", 0.8333, 0.5, 0.1692], ["Ga", 0.0, 0.8333, 0.1692], ["Ga", 1.0, 0.3333, 0.1692], ["N", 0.0, 0.5, 0.1831], ["N", 0.1667, 0.8333, 0.1831], ["N", 0.0, 0.0, 0.1831], ["N", 0.1667, 0.3333, 0.1831], ["N", 0.3333, 0.6667, 0.1831], ["N", 0.3333, 0.1667, 0.1831], ["N", 0.5, 0.5, 0.1831], ["N", 0.6667, 0.8333, 0.1831], ["N", 0.5, 0.0, 0.1831], ["N", 0.6667, 0.3333, 0.1831], ["N", 0.8333, 0.6667, 0.1831], ["N", 0.8333, 0.1667, 0.1831], ["Ga", 0.0, 0.5, 0.2256], ["Ga", 0.1667, 0.8333, 0.2256], ["Ga", 0.0, 0.0, 0.2256], ["Ga", 0.1667, 0.3333, 0.2256], ["Ga", 0.3333, 0.6667, 0.2256], ["Ga", 0.3333, 0.1667, 0.2256], ["Ga", 0.5, 0.5, 0.2256], ["Ga", 0.6667, 0.8333, 0.2256], ["Ga", 0.5, 0.0, 0.2256], ["Ga", 0.6667, 0.3333, 0.2256], ["Ga", 0.8333, 0.6667, 0.2256], ["Ga", 0.8333, 0.1667, 0.2256], ["N", 0.1667, 0.6667, 0.2395], ["N", 0.3333, 1.0, 0.2395], ["N", 0.1667, 0.1667, 0.2395], ["N", 0.3333, 0.5, 0.2395], ["N", 0.5, 0.8333, 0.2395], ["N", 0.5, 0.3333, 0.2395], ["N", 0.6667, 0.6667, 0.2395], ["N", 0.8333, 1.0, 0.2395], ["N", 0.6667, 0.1667, 0.2395], ["N", 0.8333, 0.5, 0.2395], ["N", 0.0, 0.8333, 0.2395], ["N", 1.0, 0.3333, 0.2395], ["H", 0.3333, 1.0, 0.2617], ["H", 0.1667, 0.1667, 0.2617], ["H", 0.3333, 0.5, 0.2617], ["H", 0.5, 0.8333, 0.2617], ["H", 0.6667, 0.6667, 0.2617], ["H", 0.6667, 0.1667, 0.2617], ["H", 0.8333, 0.5, 0.2617], ["H", 0.0, 0.8333, 0.2617], ["H", 1.0, 0.3333, 0.2617], ["O", 0.3125, 0.2503, 0.7987], ["O", 0.6454, 0.3499, 0.6986], ["O", 0.3664, 0.1897, 0.65], ["Ti", 0.8307, 0.7048, 0.6885], ["O", 0.3068, 0.6251, 0.8016], ["O", 0.2193, 0.8112, 0.8841], ["Ti", 0.5932, 0.8966, 0.6738], ["B", 0.8791, 0.5472, 0.9478], ["O", 0.019, 0.0697, 0.6477], ["Ti", 0.8215, 0.3902, 0.673], ["Ti", 0.3321, 0.5377, 0.6672], ["O", 0.8298, 0.5067, 0.9203], ["B", 0.2587, 0.6407, 0.8244], ["B", 0.9851, 0.0082, 0.6741], ["O", 0.1349, 0.8393, 0.9598], ["O", 0.534, 0.456, 0.8013], ["O", 0.3695, 0.4623, 0.7718], ["B", 0.2202, 0.6917, 0.8778], ["Ti", 0.5946, 0.9761, 0.892], ["Ti", 0.3978, 0.3031, 0.8694], ["O", 0.7281, 0.7816, 0.7113], ["O", 0.8774, 0.9047, 0.8193], ["O", 0.2189, 0.8844, 0.7599], ["B", 0.6047, 0.1565, 0.9466], ["O", 0.5573, 0.3803, 0.8481], ["Ti", 0.8131, 0.3403, 0.9053], ["O", 0.4755, 0.7943, 0.8837], ["O", 0.3092, 0.4563, 0.9225], ["O", 0.1566, 0.3577, 0.6498], ["O", 0.9924, 0.7365, 0.7238], ["O", 0.914, 0.3213, 0.6949], ["Ti", 0.4106, 0.6007, 0.8922], ["O", 0.7088, 0.8257, 0.9609], ["B", 0.6402, 0.4209, 0.7226], ["O", 0.9003, 0.5684, 0.6912], ["O", 0.2705, 0.6361, 0.6451], ["O", 0.2034, 0.6564, 0.8475], ["O", 0.6823, 0.5621, 0.7186], ["O", 0.8251, 0.6235, 0.9622], ["O", 0.3735, 0.9198, 0.7045], ["O", 0.8776, 0.8124, 0.9223], ["O", 0.082, 0.2126, 0.791], ["O", 0.1587, 0.0245, 0.9064], ["O", 0.225, 0.6001, 0.8965], ["O", 0.2668, 0.6291, 0.9599], ["Ti", 0.7036, 0.6844, 0.9386], ["Ti", 0.3838, 0.9259, 0.7438], ["B", 0.7652, 0.1962, 0.8484], ["O", 0.7902, 0.0439, 0.7604], ["O", 0.9755, 0.5211, 0.9609], ["O", 0.8062, 0.3102, 0.8663], ["Ti", 0.858, 0.0154, 0.9379], ["O", 0.947, 0.4621, 0.6453], ["B", 0.5999, 0.2391, 0.7575], ["O", 0.1476, 0.6702, 0.6995], ["O", 0.6966, 0.0006, 0.7043], ["O", 0.7123, 0.2545, 0.7728], ["O", 0.4406, 0.7242, 0.6832], ["O", 0.1937, 0.2137, 0.8765], ["O", 0.6544, 0.3386, 0.6478], ["O", 0.4631, 0.4803, 0.6511], ["B", 0.0245, 0.6576, 0.7059], ["Ti", 0.1526, 0.4788, 0.9376], ["O", 0.3601, 0.1118, 0.8611], ["O", 0.1624, 0.2797, 0.7425], ["Ti", 0.824, 0.9761, 0.7272], ["O", 0.2446, 0.4679, 0.7005], ["O", 0.5465, 0.5188, 0.9619], ["O", 0.118, 0.024, 0.8026], ["O", 0.9655, 0.0898, 0.6949], ["B", 0.086, 0.2811, 0.7652], ["O", 0.5776, 0.6318, 0.9107], ["Ti", 0.7554, 0.7373, 0.8012], ["O", 0.3943, 0.4829, 0.8652], ["Ti", 0.8327, 0.1983, 0.7823], ["O", 0.8304, 0.1232, 0.9616], ["O", 0.6583, 0.2842, 0.9602], ["O", 0.8232, 0.2041, 0.8221], ["Ti", 0.2067, 0.9629, 0.8711], ["O", 0.5865, 0.7424, 0.8054], ["O", 0.0108, 0.1206, 0.9132], ["B", 0.6393, 0.6616, 0.7309], ["O", 0.6422, 0.1583, 0.917], ["O", 0.4507, 0.814, 0.7585], ["O", 0.6885, 0.8569, 0.6483], ["O", 0.1235, 0.3477, 0.9628], ["O", 0.4904, 0.6043, 0.7296], ["Ti", 0.0368, 0.8511, 0.757], ["O", 0.6607, 0.0679, 0.8587], ["Ti", 0.0527, 0.907, 0.938], ["Ti", 0.412, 0.3798, 0.9378], ["O", 0.0591, 0.9083, 0.8474], ["O", 0.4867, 0.9499, 0.6508], ["O", 0.6725, 0.7091, 0.7607], ["O", 0.5181, 0.0299, 0.9588], ["O", 0.7834, 0.6503, 0.6521], ["O", 0.3285, 0.2361, 0.962], ["Ti", 0.3323, 0.4167, 0.7276], ["O", 0.9676, 0.8821, 0.6805], ["O", 0.6048, 0.3629, 0.7493], ["O", 0.9722, 0.365, 0.9164], ["O", 0.9719, 0.9605, 0.7436], ["O", 0.49, 0.1126, 0.7522], ["Ti", 0.484, 0.6806, 0.7731], ["O", 0.1923, 0.8375, 0.65], ["O", 0.7242, 0.6047, 0.8292], ["O", 0.4038, 0.3378, 0.7039], ["O", 0.0028, 0.9993, 0.9635], ["O", 0.9147, 0.7406, 0.7834], ["O", 0.7285, 0.9623, 0.9091], ["B", 0.0131, 0.9436, 0.8229], ["Ti", 0.4932, 0.3333, 0.6693], ["B", 0.6067, 0.4788, 0.8268], ["O", 0.4621, 0.3191, 0.906], ["B", 0.1708, 0.1632, 0.7966], ["O", 0.8342, 0.1763, 0.6478], ["Ti", 0.29, 0.794, 0.6742], ["B", 0.4018, 0.3874, 0.7906], ["O", 0.9952, 0.3309, 0.7651], ["Ti", 0.9844, 0.2441, 0.6706], ["B", 0.1173, 0.1285, 0.8978]]}, "structure_after_r2scan": {"lattice_angstrom": [[9.567, 5.524, 0.0], [-9.567, 5.524, 0.0], [0.0, 0.0, 46.046]], "sites_fractional": [["Ga", 0.9981, 0.5014, 0.6066], ["Ga", 0.1679, 0.835, 0.6107], ["Ga", 0.0013, 0.0067, 0.6093], ["Ga", 0.166, 0.3354, 0.6091], ["Ga", 0.3274, 0.6669, 0.6065], ["Ga", 0.3374, 0.1688, 0.6099], ["Ga", 0.4994, 0.5007, 0.6089], ["Ga", 0.6691, 0.8377, 0.6095], ["Ga", 0.4983, 0.9949, 0.6111], ["Ga", 0.6673, 0.3345, 0.6071], ["Ga", 0.8285, 0.6645, 0.6124], ["Ga", 0.8333, 0.1693, 0.6088], ["N", 0.1626, 0.6697, 0.5939], ["N", 0.3351, 0.0014, 0.5962], ["N", 0.1718, 0.1706, 0.5957], ["N", 0.3332, 0.5007, 0.5951], ["N", 0.4993, 0.8312, 0.595], ["N", 0.5002, 0.336, 0.5947], ["N", 0.6659, 0.6684, 0.5964], ["N", 0.835, 0.0041, 0.5948], ["N", 0.6633, 0.1634, 0.5958], ["N", 0.8309, 0.5044, 0.5943], ["N", 0.9981, 0.8347, 0.5983], ["N", 0.0006, 0.3342, 0.5943], ["Ga", 0.1659, 0.6675, 0.5523], ["Ga", 0.334, 0.0002, 0.5537], ["Ga", 0.1679, 0.1675, 0.5533], ["Ga", 0.3334, 0.4997, 0.5528], ["Ga", 0.5006, 0.8337, 0.553], ["Ga", 0.4996, 0.3336, 0.5528], ["Ga", 0.667, 0.667, 0.5537], ["Ga", 0.8336, 0.0007, 0.5529], ["Ga", 0.6658, 0.1654, 0.5532], ["Ga", 0.8328, 0.5014, 0.5527], ["Ga", 0.9994, 0.8329, 0.5543], ["Ga", 0.0002, 0.3331, 0.5526], ["N", 0.0, 0.5, 0.539], ["N", 0.1667, 0.8333, 0.539], ["N", 0.0, 0.0, 0.539], ["N", 0.1667, 0.3333, 0.539], ["N", 0.3333, 0.6667, 0.539], ["N", 0.3333, 0.1667, 0.539], ["N", 0.5, 0.5, 0.539], ["N", 0.6667, 0.8333, 0.539], ["N", 0.5, 0.0, 0.539], ["N", 0.6667, 0.3333, 0.539], ["N", 0.8333, 0.6667, 0.539], ["N", 0.8333, 0.1667, 0.539], ["Ga", 0.0, 0.5, 0.4965], ["Ga", 0.1667, 0.8333, 0.4965], ["Ga", 0.0, 0.0, 0.4965], ["Ga", 0.1667, 0.3333, 0.4965], ["Ga", 0.3333, 0.6667, 0.4965], ["Ga", 0.3333, 0.1667, 0.4965], ["Ga", 0.5, 0.5, 0.4965], ["Ga", 0.6667, 0.8333, 0.4965], ["Ga", 0.5, 0.0, 0.4965], ["Ga", 0.6667, 0.3333, 0.4965], ["Ga", 0.8333, 0.6667, 0.4965], ["Ga", 0.8333, 0.1667, 0.4965], ["N", 0.1667, 0.6667, 0.4826], ["N", 0.3333, 1.0, 0.4826], ["N", 0.1667, 0.1667, 0.4826], ["N", 0.3333, 0.5, 0.4826], ["N", 0.5, 0.8333, 0.4826], ["N", 0.5, 0.3333, 0.4826], ["N", 0.6667, 0.6667, 0.4826], ["N", 0.8333, 1.0, 0.4826], ["N", 0.6667, 0.1667, 0.4826], ["N", 0.8333, 0.5, 0.4826], ["N", 0.0, 0.8333, 0.4826], ["N", 1.0, 0.3333, 0.4826], ["Ga", 0.1667, 0.6667, 0.4401], ["Ga", 0.3333, 1.0, 0.4401], ["Ga", 0.1667, 0.1667, 0.4401], ["Ga", 0.3333, 0.5, 0.4401], ["Ga", 0.5, 0.8333, 0.4401], ["Ga", 0.5, 0.3333, 0.4401], ["Ga", 0.6667, 0.6667, 0.4401], ["Ga", 0.8333, 1.0, 0.4401], ["Ga", 0.6667, 0.1667, 0.4401], ["Ga", 0.8333, 0.5, 0.4401], ["Ga", 0.0, 0.8333, 0.4401], ["Ga", 1.0, 0.3333, 0.4401], ["N", 0.0, 0.5, 0.4262], ["N", 0.1667, 0.8333, 0.4262], ["N", 0.0, 0.0, 0.4262], ["N", 0.1667, 0.3333, 0.4262], ["N", 0.3333, 0.6667, 0.4262], ["N", 0.3333, 0.1667, 0.4262], ["N", 0.5, 0.5, 0.4262], ["N", 0.6667, 0.8333, 0.4262], ["N", 0.5, 0.0, 0.4262], ["N", 0.6667, 0.3333, 0.4262], ["N", 0.8333, 0.6667, 0.4262], ["N", 0.8333, 0.1667, 0.4262], ["Ga", 0.0, 0.5, 0.3837], ["Ga", 0.1667, 0.8333, 0.3837], ["Ga", 0.0, 0.0, 0.3837], ["Ga", 0.1667, 0.3333, 0.3837], ["Ga", 0.3333, 0.6667, 0.3837], ["Ga", 0.3333, 0.1667, 0.3837], ["Ga", 0.5, 0.5, 0.3837], ["Ga", 0.6667, 0.8333, 0.3837], ["Ga", 0.5, 0.0, 0.3837], ["Ga", 0.6667, 0.3333, 0.3837], ["Ga", 0.8333, 0.6667, 0.3837], ["Ga", 0.8333, 0.1667, 0.3837], ["N", 0.1667, 0.6667, 0.3698], ["N", 0.3333, 1.0, 0.3698], ["N", 0.1667, 0.1667, 0.3698], ["N", 0.3333, 0.5, 0.3698], ["N", 0.5, 0.8333, 0.3698], ["N", 0.5, 0.3333, 0.3698], ["N", 0.6667, 0.6667, 0.3698], ["N", 0.8333, 1.0, 0.3698], ["N", 0.6667, 0.1667, 0.3698], ["N", 0.8333, 0.5, 0.3698], ["N", 0.0, 0.8333, 0.3698], ["N", 1.0, 0.3333, 0.3698], ["H", 0.3333, 1.0, 0.3477], ["H", 0.1667, 0.1667, 0.3477], ["H", 0.3333, 0.5, 0.3477], ["H", 0.5, 0.8333, 0.3477], ["H", 0.6667, 0.6667, 0.3477], ["H", 0.6667, 0.1667, 0.3477], ["H", 0.8333, 0.5, 0.3477], ["H", 0.0, 0.8333, 0.3477], ["H", 1.0, 0.3333, 0.3477], ["Ga", 0.9987, 0.5008, 0.0005], ["Ga", 0.166, 0.8321, 0.9993], ["Ga", 0.0008, 0.9984, 0.0039], ["Ga", 0.1651, 0.3327, 0.0005], ["Ga", 0.3278, 0.6614, 0.9976], ["Ga", 0.3335, 0.1721, 0.9994], ["Ga", 0.5066, 0.5009, 0.0017], ["Ga", 0.6717, 0.8333, 0.0001], ["Ga", 0.5028, 0.002, 0.9977], ["Ga", 0.6658, 0.324, 0.9995], ["Ga", 0.8342, 0.6588, 0.0024], ["Ga", 0.8359, 0.1646, 0.0004], ["N", 0.1666, 0.6677, 0.0139], ["N", 0.3342, 0.0022, 0.0119], ["N", 0.1672, 0.168, 0.0149], ["N", 0.3367, 0.4997, 0.0133], ["N", 0.4993, 0.8306, 0.011], ["N", 0.5037, 0.3321, 0.0141], ["N", 0.6713, 0.6679, 0.0147], ["N", 0.8337, 0.9982, 0.0153], ["N", 0.6684, 0.1611, 0.0145], ["N", 0.829, 0.4912, 0.015], ["N", 0.9993, 0.8289, 0.0147], ["N", 0.9987, 0.3343, 0.0142], ["Ga", 0.1668, 0.667, 0.0561], ["Ga", 0.3338, 0.0006, 0.0553], ["Ga", 0.1677, 0.1679, 0.0569], ["Ga", 0.3336, 0.5004, 0.0559], ["Ga", 0.4995, 0.8331, 0.055], ["Ga", 0.5009, 0.3329, 0.0563], ["Ga", 0.6674, 0.6672, 0.0569], ["Ga", 0.8328, 0.0, 0.0571], ["Ga", 0.6669, 0.1659, 0.0563], ["Ga", 0.8325, 0.4979, 0.0568], ["Ga", 0.0003, 0.8323, 0.0569], ["Ga", 0.9993, 0.3334, 0.0564], ["N", 0.0, 0.5, 0.0703], ["N", 0.1667, 0.8333, 0.0703], ["N", 0.0, 0.0, 0.0703], ["N", 0.1667, 0.3333, 0.0703], ["N", 0.3333, 0.6667, 0.0703], ["N", 0.3333, 0.1667, 0.0703], ["N", 0.5, 0.5, 0.0703], ["N", 0.6667, 0.8333, 0.0703], ["N", 0.5, 0.0, 0.0703], ["N", 0.6667, 0.3333, 0.0703], ["N", 0.8333, 0.6667, 0.0703], ["N", 0.8333, 0.1667, 0.0703], ["Ga", 0.0, 0.5, 0.1128], ["Ga", 0.1667, 0.8333, 0.1128], ["Ga", 0.0, 0.0, 0.1128], ["Ga", 0.1667, 0.3333, 0.1128], ["Ga", 0.3333, 0.6667, 0.1128], ["Ga", 0.3333, 0.1667, 0.1128], ["Ga", 0.5, 0.5, 0.1128], ["Ga", 0.6667, 0.8333, 0.1128], ["Ga", 0.5, 0.0, 0.1128], ["Ga", 0.6667, 0.3333, 0.1128], ["Ga", 0.8333, 0.6667, 0.1128], ["Ga", 0.8333, 0.1667, 0.1128], ["N", 0.1667, 0.6667, 0.1267], ["N", 0.3333, 1.0, 0.1267], ["N", 0.1667, 0.1667, 0.1267], ["N", 0.3333, 0.5, 0.1267], ["N", 0.5, 0.8333, 0.1267], ["N", 0.5, 0.3333, 0.1267], ["N", 0.6667, 0.6667, 0.1267], ["N", 0.8333, 1.0, 0.1267], ["N", 0.6667, 0.1667, 0.1267], ["N", 0.8333, 0.5, 0.1267], ["N", 0.0, 0.8333, 0.1267], ["N", 1.0, 0.3333, 0.1267], ["Ga", 0.1667, 0.6667, 0.1692], ["Ga", 0.3333, 1.0, 0.1692], ["Ga", 0.1667, 0.1667, 0.1692], ["Ga", 0.3333, 0.5, 0.1692], ["Ga", 0.5, 0.8333, 0.1692], ["Ga", 0.5, 0.3333, 0.1692], ["Ga", 0.6667, 0.6667, 0.1692], ["Ga", 0.8333, 1.0, 0.1692], ["Ga", 0.6667, 0.1667, 0.1692], ["Ga", 0.8333, 0.5, 0.1692], ["Ga", 0.0, 0.8333, 0.1692], ["Ga", 1.0, 0.3333, 0.1692], ["N", 0.0, 0.5, 0.1831], ["N", 0.1667, 0.8333, 0.1831], ["N", 0.0, 0.0, 0.1831], ["N", 0.1667, 0.3333, 0.1831], ["N", 0.3333, 0.6667, 0.1831], ["N", 0.3333, 0.1667, 0.1831], ["N", 0.5, 0.5, 0.1831], ["N", 0.6667, 0.8333, 0.1831], ["N", 0.5, 0.0, 0.1831], ["N", 0.6667, 0.3333, 0.1831], ["N", 0.8333, 0.6667, 0.1831], ["N", 0.8333, 0.1667, 0.1831], ["Ga", 0.0, 0.5, 0.2256], ["Ga", 0.1667, 0.8333, 0.2256], ["Ga", 0.0, 0.0, 0.2256], ["Ga", 0.1667, 0.3333, 0.2256], ["Ga", 0.3333, 0.6667, 0.2256], ["Ga", 0.3333, 0.1667, 0.2256], ["Ga", 0.5, 0.5, 0.2256], ["Ga", 0.6667, 0.8333, 0.2256], ["Ga", 0.5, 0.0, 0.2256], ["Ga", 0.6667, 0.3333, 0.2256], ["Ga", 0.8333, 0.6667, 0.2256], ["Ga", 0.8333, 0.1667, 0.2256], ["N", 0.1667, 0.6667, 0.2395], ["N", 0.3333, 1.0, 0.2395], ["N", 0.1667, 0.1667, 0.2395], ["N", 0.3333, 0.5, 0.2395], ["N", 0.5, 0.8333, 0.2395], ["N", 0.5, 0.3333, 0.2395], ["N", 0.6667, 0.6667, 0.2395], ["N", 0.8333, 1.0, 0.2395], ["N", 0.6667, 0.1667, 0.2395], ["N", 0.8333, 0.5, 0.2395], ["N", 0.0, 0.8333, 0.2395], ["N", 1.0, 0.3333, 0.2395], ["H", 0.3333, 1.0, 0.2617], ["H", 0.1667, 0.1667, 0.2617], ["H", 0.3333, 0.5, 0.2617], ["H", 0.5, 0.8333, 0.2617], ["H", 0.6667, 0.6667, 0.2617], ["H", 0.6667, 0.1667, 0.2617], ["H", 0.8333, 0.5, 0.2617], ["H", 0.0, 0.8333, 0.2617], ["H", 1.0, 0.3333, 0.2617], ["O", 0.3644, 0.2432, 0.7938], ["O", 0.6632, 0.3487, 0.6977], ["O", 0.3755, 0.1915, 0.6498], ["Ti", 0.8494, 0.7063, 0.6886], ["O", 0.3362, 0.6236, 0.8012], ["O", 0.2524, 0.8256, 0.883], ["Ti", 0.5976, 0.9008, 0.6754], ["B", 0.8847, 0.545, 0.9476], ["O", 0.0168, 0.0748, 0.6468], ["Ti", 0.8348, 0.3874, 0.6715], ["Ti", 0.3443, 0.535, 0.6675], ["O", 0.8421, 0.5083, 0.9195], ["B", 0.2922, 0.6461, 0.824], ["B", 0.9922, 0.0114, 0.6732], ["O", 0.14, 0.8404, 0.9596], ["O", 0.5752, 0.458, 0.8021], ["O", 0.4098, 0.4632, 0.7725], ["B", 0.2502, 0.704, 0.8771], ["Ti", 0.6092, 0.9801, 0.8926], ["Ti", 0.426, 0.3169, 0.8707], ["O", 0.7496, 0.7829, 0.7118], ["O", 0.9182, 0.9127, 0.8154], ["O", 0.2474, 0.8841, 0.7547], ["B", 0.615, 0.1603, 0.9464], ["O", 0.5902, 0.3992, 0.8509], ["Ti", 0.8293, 0.344, 0.9049], ["O", 0.4921, 0.7988, 0.8842], ["O", 0.3226, 0.4592, 0.9216], ["O", 0.1652, 0.3601, 0.6495], ["O", 0.0141, 0.7503, 0.7203], ["O", 0.9418, 0.3352, 0.6948], ["Ti", 0.4266, 0.6046, 0.8919], ["O", 0.7204, 0.832, 0.9606], ["B", 0.6573, 0.4198, 0.7216], ["O", 0.9152, 0.5664, 0.6917], ["O", 0.279, 0.6373, 0.6455], ["O", 0.2428, 0.6724, 0.8466], ["O", 0.6994, 0.5608, 0.7177], ["O", 0.8259, 0.6171, 0.962], ["O", 0.4181, 0.909, 0.7027], ["O", 0.8911, 0.8132, 0.9228], ["O", 0.1388, 0.2229, 0.7942], ["O", 0.1766, 0.0243, 0.9056], ["O", 0.2426, 0.6068, 0.896], ["O", 0.2764, 0.631, 0.9594], ["Ti", 0.7154, 0.6889, 0.9388], ["Ti", 0.4167, 0.9237, 0.7419], ["B", 0.7778, 0.1956, 0.8485], ["O", 0.8138, 0.0468, 0.7609], ["O", 0.9796, 0.5185, 0.9609], ["O", 0.8226, 0.3112, 0.8661], ["Ti", 0.872, 0.0235, 0.9381], ["O", 0.9585, 0.4818, 0.6448], ["B", 0.6251, 0.2407, 0.7559], ["O", 0.1657, 0.6737, 0.699], ["O", 0.7161, 0.0015, 0.7048], ["O", 0.7428, 0.2668, 0.7706], ["O", 0.4621, 0.7155, 0.6809], ["O", 0.2211, 0.2231, 0.8783], ["O", 0.6642, 0.3412, 0.6469], ["O", 0.4725, 0.478, 0.6502], ["B", 0.0413, 0.6605, 0.7046], ["Ti", 0.1681, 0.4802, 0.9369], ["O", 0.3928, 0.129, 0.8618], ["O", 0.1901, 0.2852, 0.7446], ["Ti", 0.844, 0.9777, 0.7274], ["O", 0.2636, 0.4668, 0.7012], ["O", 0.5484, 0.5207, 0.9617], ["O", 0.1575, 0.0202, 0.7975], ["O", 0.9812, 0.0942, 0.695], ["B", 0.1218, 0.2825, 0.7693], ["O", 0.5947, 0.6402, 0.9103], ["Ti", 0.7908, 0.7401, 0.8], ["O", 0.4144, 0.4903, 0.8646], ["Ti", 0.8515, 0.2, 0.7826], ["O", 0.8403, 0.1312, 0.9611], ["O", 0.6643, 0.2874, 0.96], ["O", 0.8325, 0.1966, 0.8223], ["Ti", 0.2387, 0.9766, 0.8704], ["O", 0.6233, 0.7474, 0.8057], ["O", 0.0292, 0.1182, 0.9134], ["B", 0.6612, 0.6617, 0.7308], ["O", 0.6582, 0.1628, 0.9173], ["O", 0.4822, 0.8155, 0.7592], ["O", 0.6979, 0.8747, 0.6484], ["O", 0.1385, 0.348, 0.9621], ["O", 0.5122, 0.6077, 0.7298], ["Ti", 0.0666, 0.8591, 0.7549], ["O", 0.6687, 0.0697, 0.8592], ["Ti", 0.0662, 0.9159, 0.9377], ["Ti", 0.4176, 0.3769, 0.9384], ["O", 0.1016, 0.9262, 0.8444], ["O", 0.4893, 0.9465, 0.65], ["O", 0.6982, 0.7055, 0.7607], ["O", 0.5267, 0.0326, 0.9582], ["O", 0.7922, 0.6485, 0.6523], ["O", 0.332, 0.2275, 0.9613], ["Ti", 0.3563, 0.4196, 0.7283], ["O", 0.9771, 0.8859, 0.678], ["O", 0.6184, 0.3594, 0.748], ["O", 0.9889, 0.368, 0.9158], ["O", 0.9971, 0.9666, 0.7426], ["O", 0.5234, 0.1103, 0.75], ["Ti", 0.5148, 0.6817, 0.7742], ["O", 0.2002, 0.8379, 0.6499], ["O", 0.7666, 0.6132, 0.829], ["O", 0.4246, 0.341, 0.7039], ["O", 0.0104, 0.0029, 0.9638], ["O", 0.9459, 0.7413, 0.7806], ["O", 0.7475, 0.9688, 0.9084], ["B", 0.0533, 0.9508, 0.8189], ["Ti", 0.5071, 0.3341, 0.6685], ["B", 0.6457, 0.4889, 0.8281], ["O", 0.4863, 0.3309, 0.9076], ["B", 0.2219, 0.1641, 0.7943], ["O", 0.8431, 0.2014, 0.6488], ["Ti", 0.3003, 0.7903, 0.6721], ["B", 0.4472, 0.3865, 0.7895], ["O", 0.0265, 0.3268, 0.7706], ["Ti", 0.998, 0.2478, 0.6709], ["B", 0.139, 0.1312, 0.8982]]}, "definitions": "The barrier for holes is the channel's valence edge less the insulator's, and that for electrons is the insulator's conduction edge less the channel's. By our own rule, the glass's valence edge passes over one filled level for every 20 anions, which in oxides usually puts it 0.2 to 0.7 eV under the highest, and with nitrogen can put it further. Its conduction edge passes over up to as many empty levels that are spread over fewer than ten atoms.", "run_times": ["r²SCAN and HSE06 on the channel's crystal (4 atoms): 11 s on 16 vCPUs (Intel Xeon).", "melt, quench and vibrations of the glass with PET-MAD, 6 runs (112 atoms): 1,179 to 2,327 s each on 4 vCPUs (AMD EPYC, Intel Xeon).", "r²SCAN relaxation of the glass in the DFT code, 6 runs (112 atoms): 218 to 705 s each on 16 vCPUs (AMD EPYC, Intel Xeon).", "levels of the glass in the DFT code, once with HSE06 and twice with dielectric-dependent PBE0, 6 runs (112 atoms): 315 to 599 s each on 16 vCPUs (AMD EPYC).", "melt and quench of the insulator on the channel with PET-MAD, 10 runs (289 atoms): 810 to 5,289 s each on 16 vCPUs (AMD EPYC, Intel Xeon).", "r²SCAN relaxation of the stack in the DFT code, 10 runs (379 atoms): 434 to 1,905 s each on 16 vCPUs (Intel Xeon)."]}